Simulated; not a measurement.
{"formula": "Cu12GaAl3", "space_group": "P4/mmm", "property": "Bader charges", "method": {"name": "r²SCAN, with Bader's analysis of the density", "program": "our DFT code", "known_error": "In our tests on over 100 crystals, our DFT code's and VASP's mean charges of an element differed by 0.01 e in the median, and by about 0.3 e at most, in perchlorates, where our DFT code's match a calculation with all the electrons."}, "notes": ["Sites are numbered by element in the order of the structure's list, and are given only where an element's atoms differ by 0.05 e or more.", "A Bader charge is not an oxidation state: in a salt it's usually smaller, and in an alloy it also counts how the atoms share the space.", "Our own script averages the atoms' charges, and gives any maximum of the density on a bond between two like atoms of a non-metal or metalloid to those atoms.", "Electrons between the atoms, as in an electride, count as an atom's unless the density has a maximum there."], "structure": {"cell": {"a": 3.651, "c": 14.516}, "sites": [["Cu", "1a", 0, 0, 0], ["Cu", "1b", 0, 0, 0.5], ["Cu", "2g", 0, 0, 0.2498], ["Cu", "4i", 0, 0.5, 0.1254], ["Cu", "4i", 0, 0.5, 0.3751], ["Ga", "1c", 0.5, 0.5, 0], ["Al", "1d", 0.5, 0.5, 0.5], ["Al", "2h", 0.5, 0.5, 0.2503]], "relaxed_in": "r²SCAN", "starting_structure": "a calculated one from the Alexandria database"}, "values": {"mean_charges_e": {"Cu": -0.42, "Ga": 0.23, "Al": 1.61}, "charges_of_unlike_sites_e": {"Cu1": -0.09, "Cu2": -0.52, "Cu3": -0.51, "Cu4": -0.31, "Cu5": -0.54}, "mean_basin_volumes_Å3": {"Cu": 13.2, "Ga": 12.8, "Al": 7.2}}, "ground_state": {"method": "r²SCAN", "program": "our DFT code", "energy_above_hull_meV_per_atom": 11, "magnetic_order": "none"}, "run_times": {"this_property": ["Our DFT code, r²SCAN single point with Bader charges (16 atoms, 1,176 k-points): 38 s on 16 vCPUs (Intel Xeon)."]}}